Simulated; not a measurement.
{"material": "amorphous Hf₀.₉Dy₀.₁O₁.₉₅ on 4H-SiC", "family": "amorphous insulators on GaN and silicon carbide", "design": {"channel": "4H-SiC", "host": "Hf", "guest": "Dy", "share": 0.1, "nitrogen": 0}, "what": "one periodic stack of amorphous Hf₀.₉Dy₀.₁O₁.₉₅ and 4H-SiC(0001), with two interfaces", "formula": "Dy4Hf31C120H24O80Si120", "method": "Quenched from the melt with the learned potential PET-MAD, and partly relaxed in r²SCAN (our DFT code) with the channel's inner planes held. The barriers use this stack's line-up, HSE06 edges for the channel, and dielectric-dependent PBE0 edges for the vibrating glass. The channel is two mirrored halves, whose backs are capped with hydrogen and face each other across a gap.", "check_against_measurements": {"summary": "Barriers for holes were compared with 18 photoemission values from three groups, mostly of simple oxides on GaN. A change of insulator within one group's values was 0.63 eV off, against 1.03 eV for predicting no change, but among the metal oxides alone it was hardly better than predicting no change. Barriers for electrons failed the same check (1.6 eV off, no better than no change), and oxynitrides, the interface's own dipole and the other properties are unchecked.", "properties": {"barrier for holes": {"bar": "missed, with an error in a change of 0.63 eV, where 0.5 was allowed and predicting no change gives 1.03", "least_change_taken_as_resolved": "0.65 eV"}}, "failed": {"barrier for electrons": "an error in a change of 1.63 eV, against a bar of 0.50 and 1.60 for predicting no change"}}, "known_limit": "Against 12 measured cases on GaN and SiC, ten of this method's conduction edges were within about 0.8 eV, as often high as low. MgO's was about 3 eV too low, and that of an oxide of Al and Ti 1.5 eV too high. So a change in the barrier for electrons between insulators was no better than predicting none. Where our DFT code holds a lanthanide's 4f shell in the core, it uses pslibrary's PAW files with an added f projector. That projector was set by agreement with VASP, so a repeat in VASP isn't wholly independent.", "caveats": ["The learned potential treated Dy as Y. DFT has Dy with its 4f shell in the core, so the edges leave out any 4f levels.", "By our own rule, a cell is partly crystallised if its cations' strongest Bragg peak is over half a perfect crystal's. Glassy ones have 0.15 to 0.4 of it, and some lie between.", "The hybrid's gaps of these glasses can miss those of real films by about 2 eV either way. Silica's is 9.9 eV against a measured 8.9 (Afanas'ev and Stesmans, 2000), and MgO's barriers on GaN are 2.3 eV for holes and 0.1 for electrons, against a measured 1.2 and 2.8 (Supardan and colleagues, 2019)."], "against_photoemission": "This very pair wasn't compared. In the check's HfO₂ on 4H-SiC, the insulator's conduction edge over the channel's valence edge is 0.23 eV above one group's measured value, and the barrier for holes is 0.57 eV above one group's measured value. This design may miss by another amount.", "quench_ps": 13.8, "partly_crystallised": false, "strongest_bragg_peak_of_the_cations": 0.308, "barriers_ev": {"electrons": 1.037, "holes": 1.842}, "r2scan_gap_at_one_k_point_ev": 2.819, "largest_force_left_ev_angstrom": 0.049, "structure_from_learned_potential": {"lattice_angstrom": [[9.228, 5.328, 0.0], [-9.228, 5.328, 0.0], [0.0, 0.0, 46.441]], "sites_fractional": [["Si", 0.0006, 0.5004, 0.5893], ["Si", 0.1674, 0.8354, 0.5901], ["Si", 0.0001, 0.0085, 0.5886], ["Si", 0.1696, 0.3373, 0.5879], ["Si", 0.3311, 0.6662, 0.591], ["Si", 0.3307, 0.1658, 0.5901], ["Si", 0.5011, 0.5007, 0.5917], ["Si", 0.6687, 0.8383, 0.5917], ["Si", 0.4973, 0.0019, 0.5908], ["Si", 0.6618, 0.3356, 0.5906], ["Si", 0.8356, 0.6748, 0.5915], ["Si", 0.8284, 0.1685, 0.5903], ["C", 0.1657, 0.6676, 0.5765], ["C", 0.333, 0.0013, 0.5764], ["C", 0.168, 0.17, 0.5756], ["C", 0.3368, 0.5038, 0.5764], ["C", 0.4997, 0.835, 0.5781], ["C", 0.4973, 0.3336, 0.5768], ["C", 0.667, 0.6701, 0.578], ["C", 0.831, 0.0036, 0.5764], ["C", 0.6635, 0.1693, 0.5768], ["C", 0.8326, 0.5036, 0.578], ["C", 0.0012, 0.8388, 0.5769], ["C", 0.9981, 0.3326, 0.5763], ["Si", 0.1666, 0.6668, 0.5359], ["Si", 0.3336, 0.0003, 0.5359], ["Si", 0.1672, 0.1671, 0.5353], ["Si", 0.3346, 0.5011, 0.5359], ["Si", 0.5, 0.8334, 0.5366], ["Si", 0.4994, 0.3333, 0.5361], ["Si", 0.6665, 0.6673, 0.5367], ["Si", 0.8325, 0.0005, 0.5358], ["Si", 0.6658, 0.167, 0.5361], ["Si", 0.833, 0.5008, 0.5364], ["Si", 0.0001, 0.834, 0.5361], ["Si", 0.9993, 0.3328, 0.5357], ["C", 0.1667, 0.5, 0.5224], ["C", 0.3333, 0.8333, 0.5224], ["C", 0.1667, 1.0, 0.5224], ["C", 0.3333, 0.3333, 0.5224], ["C", 0.5, 0.6667, 0.5224], ["C", 0.5, 0.1667, 0.5224], ["C", 0.6667, 0.5, 0.5224], ["C", 0.8333, 0.8333, 0.5224], ["C", 0.6667, 1.0, 0.5224], ["C", 0.8333, 0.3333, 0.5224], ["C", 0.0, 0.6667, 0.5224], ["C", 0.0, 0.1667, 0.5224], ["Si", 0.1667, 0.5, 0.4817], ["Si", 0.3333, 0.8333, 0.4817], ["Si", 0.1667, 1.0, 0.4817], ["Si", 0.3333, 0.3333, 0.4817], ["Si", 0.5, 0.6667, 0.4817], ["Si", 0.5, 0.1667, 0.4817], ["Si", 0.6667, 0.5, 0.4817], ["Si", 0.8333, 0.8333, 0.4817], ["Si", 0.6667, 1.0, 0.4817], ["Si", 0.8333, 0.3333, 0.4817], ["Si", 0.0, 0.6667, 0.4817], ["Si", 0.0, 0.1667, 0.4817], ["C", 0.1667, 0.6667, 0.4681], ["C", 0.3333, 0.0, 0.4681], ["C", 0.1667, 0.1667, 0.4681], ["C", 0.3333, 0.5, 0.4681], ["C", 0.5, 0.8333, 0.4681], ["C", 0.5, 0.3333, 0.4681], ["C", 0.6667, 0.6667, 0.4681], ["C", 0.8333, 0.0, 0.4681], ["C", 0.6667, 0.1667, 0.4681], ["C", 0.8333, 0.5, 0.4681], ["C", 0.0, 0.8333, 0.4681], ["C", 0.0, 0.3333, 0.4681], ["Si", 0.1667, 0.6667, 0.4274], ["Si", 0.3333, 0.0, 0.4274], ["Si", 0.1667, 0.1667, 0.4274], ["Si", 0.3333, 0.5, 0.4274], ["Si", 0.5, 0.8333, 0.4274], ["Si", 0.5, 0.3333, 0.4274], ["Si", 0.6667, 0.6667, 0.4274], ["Si", 0.8333, 0.0, 0.4274], ["Si", 0.6667, 0.1667, 0.4274], ["Si", 0.8333, 0.5, 0.4274], ["Si", 0.0, 0.8333, 0.4274], ["Si", 0.0, 0.3333, 0.4274], ["C", 1.0, 0.5, 0.414], ["C", 0.1667, 0.8333, 0.414], ["C", 0.0, 0.0, 0.414], ["C", 0.1667, 0.3333, 0.414], ["C", 0.3333, 0.6667, 0.414], ["C", 0.3333, 0.1667, 0.414], ["C", 0.5, 0.5, 0.414], ["C", 0.6667, 0.8333, 0.414], ["C", 0.5, 1.0, 0.414], ["C", 0.6667, 0.3333, 0.414], ["C", 0.8333, 0.6667, 0.414], ["C", 0.8333, 0.1667, 0.414], ["Si", 1.0, 0.5, 0.3732], ["Si", 0.1667, 0.8333, 0.3732], ["Si", 0.0, 0.0, 0.3732], ["Si", 0.1667, 0.3333, 0.3732], ["Si", 0.3333, 0.6667, 0.3732], ["Si", 0.3333, 0.1667, 0.3732], ["Si", 0.5, 0.5, 0.3732], ["Si", 0.6667, 0.8333, 0.3732], ["Si", 0.5, 1.0, 0.3732], ["Si", 0.6667, 0.3333, 0.3732], ["Si", 0.8333, 0.6667, 0.3732], ["Si", 0.8333, 0.1667, 0.3732], ["C", 0.1667, 0.6667, 0.3596], ["C", 0.3333, 0.0, 0.3596], ["C", 0.1667, 0.1667, 0.3596], ["C", 0.3333, 0.5, 0.3596], ["C", 0.5, 0.8333, 0.3596], ["C", 0.5, 0.3333, 0.3596], ["C", 0.6667, 0.6667, 0.3596], ["C", 0.8333, 0.0, 0.3596], ["C", 0.6667, 0.1667, 0.3596], ["C", 0.8333, 0.5, 0.3596], ["C", 0.0, 0.8333, 0.3596], ["C", 0.0, 0.3333, 0.3596], ["H", 0.1667, 0.6667, 0.3366], ["H", 0.3333, 0.0, 0.3366], ["H", 0.1667, 0.1667, 0.3366], ["H", 0.3333, 0.5, 0.3366], ["H", 0.5, 0.8333, 0.3366], ["H", 0.5, 0.3333, 0.3366], ["H", 0.6667, 0.6667, 0.3366], ["H", 0.8333, 0.0, 0.3366], ["H", 0.6667, 0.1667, 0.3366], ["H", 0.8333, 0.5, 0.3366], ["H", 0.0, 0.8333, 0.3366], ["H", 0.0, 0.3333, 0.3366], ["Si", 0.9996, 0.5021, 0.0], ["Si", 0.1605, 0.8303, 0.9986], ["Si", 0.9995, 0.9985, 0.9978], ["Si", 0.1613, 0.3323, 0.0015], ["Si", 0.3316, 0.6676, 0.0004], ["Si", 0.3298, 0.1667, 0.9992], ["Si", 0.4915, 0.4951, 0.0018], ["Si", 0.6629, 0.8294, 0.9997], ["Si", 0.498, 0.9983, 0.002], ["Si", 0.6662, 0.3364, 0.9996], ["Si", 0.8297, 0.6655, 0.0007], ["Si", 0.8331, 0.1704, 0.9984], ["C", 0.1649, 0.6678, 0.0133], ["C", 0.3284, 0.999, 0.0126], ["C", 0.1643, 0.1657, 0.0131], ["C", 0.3283, 0.4991, 0.0142], ["C", 0.4997, 0.8323, 0.0144], ["C", 0.4962, 0.3307, 0.0136], ["C", 0.6622, 0.6633, 0.0136], ["C", 0.8318, 1.0, 0.0112], ["C", 0.6662, 0.1682, 0.0132], ["C", 0.8331, 0.5012, 0.0135], ["C", 0.9963, 0.8322, 0.0132], ["C", 0.997, 0.3346, 0.0138], ["Si", 0.1662, 0.6671, 0.054], ["Si", 0.3319, 0.9998, 0.0539], ["Si", 0.1663, 0.1661, 0.054], ["Si", 0.3323, 0.4999, 0.0546], ["Si", 0.5003, 0.8331, 0.0546], ["Si", 0.4991, 0.3323, 0.0543], ["Si", 0.6661, 0.6663, 0.0544], ["Si", 0.8332, 0.0002, 0.0532], ["Si", 0.6672, 0.1673, 0.054], ["Si", 0.8336, 0.5003, 0.0542], ["Si", 0.9995, 0.8333, 0.0539], ["Si", 0.9992, 0.3336, 0.0543], ["C", 0.1667, 0.5, 0.0677], ["C", 0.3333, 0.8333, 0.0677], ["C", 0.1667, 1.0, 0.0677], ["C", 0.3333, 0.3333, 0.0677], ["C", 0.5, 0.6667, 0.0677], ["C", 0.5, 0.1667, 0.0677], ["C", 0.6667, 0.5, 0.0677], ["C", 0.8333, 0.8333, 0.0677], ["C", 0.6667, 1.0, 0.0677], ["C", 0.8333, 0.3333, 0.0677], ["C", 0.0, 0.6667, 0.0677], ["C", 0.0, 0.1667, 0.0677], ["Si", 0.1667, 0.5, 0.1084], ["Si", 0.3333, 0.8333, 0.1084], ["Si", 0.1667, 1.0, 0.1084], ["Si", 0.3333, 0.3333, 0.1084], ["Si", 0.5, 0.6667, 0.1084], ["Si", 0.5, 0.1667, 0.1084], ["Si", 0.6667, 0.5, 0.1084], ["Si", 0.8333, 0.8333, 0.1084], ["Si", 0.6667, 1.0, 0.1084], ["Si", 0.8333, 0.3333, 0.1084], ["Si", 0.0, 0.6667, 0.1084], ["Si", 0.0, 0.1667, 0.1084], ["C", 0.1667, 0.6667, 0.122], ["C", 0.3333, 0.0, 0.122], ["C", 0.1667, 0.1667, 0.122], ["C", 0.3333, 0.5, 0.122], ["C", 0.5, 0.8333, 0.122], ["C", 0.5, 0.3333, 0.122], ["C", 0.6667, 0.6667, 0.122], ["C", 0.8333, 0.0, 0.122], ["C", 0.6667, 0.1667, 0.122], ["C", 0.8333, 0.5, 0.122], ["C", 0.0, 0.8333, 0.122], ["C", 0.0, 0.3333, 0.122], ["Si", 0.1667, 0.6667, 0.1627], ["Si", 0.3333, 0.0, 0.1627], ["Si", 0.1667, 0.1667, 0.1627], ["Si", 0.3333, 0.5, 0.1627], ["Si", 0.5, 0.8333, 0.1627], ["Si", 0.5, 0.3333, 0.1627], ["Si", 0.6667, 0.6667, 0.1627], ["Si", 0.8333, 0.0, 0.1627], ["Si", 0.6667, 0.1667, 0.1627], ["Si", 0.8333, 0.5, 0.1627], ["Si", 0.0, 0.8333, 0.1627], ["Si", 0.0, 0.3333, 0.1627], ["C", 1.0, 0.5, 0.1761], ["C", 0.1667, 0.8333, 0.1761], ["C", 0.0, 0.0, 0.1761], ["C", 0.1667, 0.3333, 0.1761], ["C", 0.3333, 0.6667, 0.1761], ["C", 0.3333, 0.1667, 0.1761], ["C", 0.5, 0.5, 0.1761], ["C", 0.6667, 0.8333, 0.1761], ["C", 0.5, 1.0, 0.1761], ["C", 0.6667, 0.3333, 0.1761], ["C", 0.8333, 0.6667, 0.1761], ["C", 0.8333, 0.1667, 0.1761], ["Si", 1.0, 0.5, 0.2169], ["Si", 0.1667, 0.8333, 0.2169], ["Si", 0.0, 0.0, 0.2169], ["Si", 0.1667, 0.3333, 0.2169], ["Si", 0.3333, 0.6667, 0.2169], ["Si", 0.3333, 0.1667, 0.2169], ["Si", 0.5, 0.5, 0.2169], ["Si", 0.6667, 0.8333, 0.2169], ["Si", 0.5, 1.0, 0.2169], ["Si", 0.6667, 0.3333, 0.2169], ["Si", 0.8333, 0.6667, 0.2169], ["Si", 0.8333, 0.1667, 0.2169], ["C", 0.1667, 0.6667, 0.2304], ["C", 0.3333, 0.0, 0.2304], ["C", 0.1667, 0.1667, 0.2304], ["C", 0.3333, 0.5, 0.2304], ["C", 0.5, 0.8333, 0.2304], ["C", 0.5, 0.3333, 0.2304], ["C", 0.6667, 0.6667, 0.2304], ["C", 0.8333, 0.0, 0.2304], ["C", 0.6667, 0.1667, 0.2304], ["C", 0.8333, 0.5, 0.2304], ["C", 0.0, 0.8333, 0.2304], ["C", 0.0, 0.3333, 0.2304], ["H", 0.1667, 0.6667, 0.2535], ["H", 0.3333, 0.0, 0.2535], ["H", 0.1667, 0.1667, 0.2535], ["H", 0.3333, 0.5, 0.2535], ["H", 0.5, 0.8333, 0.2535], ["H", 0.5, 0.3333, 0.2535], ["H", 0.6667, 0.6667, 0.2535], ["H", 0.8333, 0.0, 0.2535], ["H", 0.6667, 0.1667, 0.2535], ["H", 0.8333, 0.5, 0.2535], ["H", 0.0, 0.8333, 0.2535], ["H", 0.0, 0.3333, 0.2535], ["O", 0.9186, 0.2145, 0.9008], ["O", 0.63, 0.0662, 0.8612], ["O", 0.2571, 0.254, 0.8109], ["O", 0.2126, 0.4452, 0.9157], ["O", 0.8209, 0.5044, 0.7818], ["Hf", 0.7468, 0.0555, 0.8281], ["O", 0.3389, 0.3448, 0.6748], ["O", 0.0021, 0.4833, 0.6249], ["O", 0.7542, 0.1883, 0.68], ["O", 0.915, 0.4453, 0.9117], ["O", 0.5812, 0.6021, 0.682], ["O", 0.6901, 0.8621, 0.6272], ["Hf", 0.1846, 0.9264, 0.7597], ["Hf", 0.9729, 0.6335, 0.7004], ["O", 0.2399, 0.4316, 0.8575], ["Dy", 0.3693, 0.4718, 0.716], ["Hf", 0.7798, 0.2703, 0.8809], ["O", 0.5095, 0.4903, 0.6264], ["O", 0.4781, 0.4351, 0.9128], ["O", 0.4674, 0.9123, 0.6774], ["Hf", 0.1774, 0.1897, 0.6527], ["O", 0.4966, 0.991, 0.967], ["O", 0.293, 0.5881, 0.6876], ["Hf", 0.4878, 0.8316, 0.9392], ["O", 0.9279, 0.4693, 0.7298], ["Hf", 0.5521, 0.4185, 0.6633], ["Hf", 0.5607, 0.0951, 0.7768], ["O", 0.6114, 0.2829, 0.8964], ["O", 0.008, 0.4816, 0.6776], ["Hf", 0.6301, 0.6191, 0.9384], ["O", 0.1874, 0.7882, 0.6878], ["O", 0.7746, 0.4328, 0.8539], ["O", 0.6473, 0.8046, 0.9641], ["O", 0.2618, 0.1188, 0.7341], ["O", 0.4738, 0.4833, 0.9662], ["Hf", 0.6136, 0.4559, 0.8759], ["O", 0.5269, 0.5869, 0.8609], ["O", 0.6112, 0.2615, 0.7503], ["O", 0.0319, 0.4734, 0.8009], ["O", 0.8064, 0.1705, 0.626], ["O", 0.0002, 0.0311, 0.6239], ["O", 0.1787, 0.8391, 0.625], ["Hf", 0.4204, 0.9425, 0.8816], ["Dy", 0.9555, 0.2973, 0.7102], ["O", 0.8471, 0.7007, 0.6267], ["O", 0.5689, 0.4797, 0.8041], ["Dy", 0.5278, 0.1699, 0.9368], ["O", 0.4938, 0.0013, 0.6267], ["O", 0.1843, 0.776, 0.7893], ["O", 0.033, 0.7996, 0.911], ["O", 0.659, 0.3404, 0.6265], ["O", 0.1434, 0.8232, 0.9632], ["O", 0.3314, 0.0225, 0.9107], ["Hf", 0.8958, 0.8644, 0.6534], ["O", 0.0757, 0.0093, 0.7754], ["Hf", 0.9376, 0.6225, 0.933], ["Hf", 0.6244, 0.4648, 0.7637], ["Hf", 0.3064, 0.9548, 0.6573], ["O", 0.3601, 0.0688, 0.7856], ["Hf", 0.4015, 0.4688, 0.8248], ["O", 0.0178, 0.9979, 0.9632], ["O", 0.2258, 0.635, 0.7426], ["O", 0.8173, 0.6595, 0.9645], ["O", 0.0364, 0.7458, 0.7395], ["O", 0.3588, 0.6051, 0.8038], ["O", 0.5914, 0.2261, 0.8122], ["O", 0.3356, 0.758, 0.9076], ["O", 0.0017, 0.5073, 0.964], ["Hf", 0.8277, 0.3802, 0.8134], ["Hf", 0.0442, 0.5822, 0.7654], ["O", 0.5452, 0.7085, 0.9138], ["Hf", 0.2943, 0.3298, 0.9349], ["Hf", 0.8236, 0.3561, 0.6517], ["Hf", 0.3541, 0.774, 0.713], ["O", 0.8861, 0.2647, 0.8443], ["O", 0.1158, 0.9902, 0.6675], ["Hf", 0.9998, 0.3437, 0.9361], ["O", 0.1542, 0.3319, 0.9658], ["O", 0.7648, 0.4742, 0.6759], ["Hf", 0.1479, 0.9764, 0.9326], ["O", 0.7551, 0.5875, 0.9105], ["O", 0.8511, 0.1961, 0.9634], ["O", 0.436, 0.3127, 0.8548], ["O", 0.3277, 0.1712, 0.9623], ["O", 0.8832, 0.7565, 0.6903], ["O", 0.3696, 0.7525, 0.8559], ["O", 0.1197, 0.302, 0.7389], ["Hf", 0.3408, 0.7686, 0.8136], ["O", 0.4166, 0.9714, 0.7386], ["O", 0.5775, 0.0145, 0.9144], ["Hf", 0.3877, 0.162, 0.8251], ["Hf", 0.4556, 0.1789, 0.7178], ["O", 0.3133, 0.6482, 0.6258], ["Hf", 0.6558, 0.9993, 0.6555], ["Hf", 0.3637, 0.5983, 0.8846], ["O", 0.0673, 0.2764, 0.6729], ["Hf", 0.1776, 0.4936, 0.6532], ["O", 0.3325, 0.9832, 0.8461], ["O", 0.1629, 0.1588, 0.9113], ["O", 0.7755, 0.928, 0.6799], ["O", 0.3169, 0.1547, 0.6255], ["O", 0.777, 0.1773, 0.7912], ["O", 0.444, 0.1585, 0.6755], ["Dy", 0.0605, 0.2097, 0.8667], ["O", 0.5189, 0.7439, 0.724], ["O", 0.5304, 0.3869, 0.7136], ["O", 0.1779, 0.3414, 0.6233], ["O", 0.666, 0.3467, 0.965], ["Hf", 0.2017, 0.2219, 0.7664], ["O", 0.3986, 0.3934, 0.7595], ["O", 0.8985, 0.0259, 0.8419], ["Hf", 0.6974, 0.7488, 0.7094], ["O", 0.3409, 0.6781, 0.9658], ["O", 0.5403, 0.9248, 0.8034], ["O", 0.7106, 0.651, 0.7441]]}, "structure_after_r2scan": {"lattice_angstrom": [[9.228, 5.328, 0.0], [-9.228, 5.328, 0.0], [0.0, 0.0, 46.441]], "sites_fractional": [["Si", 0.0027, 0.4987, 0.5894], ["Si", 0.1687, 0.8339, 0.5899], ["Si", 0.0018, 0.0061, 0.5885], ["Si", 0.1716, 0.3353, 0.5878], ["Si", 0.3326, 0.6646, 0.5906], ["Si", 0.3338, 0.1652, 0.5896], ["Si", 0.5035, 0.499, 0.5915], ["Si", 0.6691, 0.8355, 0.591], ["Si", 0.499, 0.9993, 0.5906], ["Si", 0.6645, 0.3338, 0.5905], ["Si", 0.8371, 0.6725, 0.5912], ["Si", 0.8302, 0.1661, 0.5899], ["C", 0.1669, 0.6663, 0.5765], ["C", 0.3348, 0.9998, 0.5763], ["C", 0.1693, 0.1681, 0.5755], ["C", 0.3383, 0.5023, 0.5764], ["C", 0.5005, 0.833, 0.5777], ["C", 0.5002, 0.3327, 0.5766], ["C", 0.6685, 0.6682, 0.5777], ["C", 0.833, 0.0018, 0.5763], ["C", 0.6651, 0.1675, 0.5768], ["C", 0.8346, 0.5019, 0.578], ["C", 0.0026, 0.8371, 0.5768], ["C", 0.0001, 0.3312, 0.5763], ["Si", 0.1667, 0.6665, 0.5359], ["Si", 0.3339, 1.0, 0.5359], ["Si", 0.1673, 0.1667, 0.5353], ["Si", 0.335, 0.5008, 0.5359], ["Si", 0.5, 0.8329, 0.5365], ["Si", 0.5, 0.3331, 0.5361], ["Si", 0.6667, 0.6669, 0.5366], ["Si", 0.8329, 0.0002, 0.5358], ["Si", 0.6659, 0.1666, 0.5361], ["Si", 0.8334, 0.5005, 0.5364], ["Si", 0.0003, 0.8338, 0.536], ["Si", 0.9996, 0.3325, 0.5357], ["C", 0.1667, 0.5, 0.5224], ["C", 0.3333, 0.8333, 0.5224], ["C", 0.1667, 1.0, 0.5224], ["C", 0.3333, 0.3333, 0.5224], ["C", 0.5, 0.6667, 0.5224], ["C", 0.5, 0.1667, 0.5224], ["C", 0.6667, 0.5, 0.5224], ["C", 0.8333, 0.8333, 0.5224], ["C", 0.6667, 1.0, 0.5224], ["C", 0.8333, 0.3333, 0.5224], ["C", 0.0, 0.6667, 0.5224], ["C", 0.0, 0.1667, 0.5224], ["Si", 0.1667, 0.5, 0.4817], ["Si", 0.3333, 0.8333, 0.4817], ["Si", 0.1667, 1.0, 0.4817], ["Si", 0.3333, 0.3333, 0.4817], ["Si", 0.5, 0.6667, 0.4817], ["Si", 0.5, 0.1667, 0.4817], ["Si", 0.6667, 0.5, 0.4817], ["Si", 0.8333, 0.8333, 0.4817], ["Si", 0.6667, 1.0, 0.4817], ["Si", 0.8333, 0.3333, 0.4817], ["Si", 0.0, 0.6667, 0.4817], ["Si", 0.0, 0.1667, 0.4817], ["C", 0.1667, 0.6667, 0.4681], ["C", 0.3333, 0.0, 0.4681], ["C", 0.1667, 0.1667, 0.4681], ["C", 0.3333, 0.5, 0.4681], ["C", 0.5, 0.8333, 0.4681], ["C", 0.5, 0.3333, 0.4681], ["C", 0.6667, 0.6667, 0.4681], ["C", 0.8333, 0.0, 0.4681], ["C", 0.6667, 0.1667, 0.4681], ["C", 0.8333, 0.5, 0.4681], ["C", 0.0, 0.8333, 0.4681], ["C", 0.0, 0.3333, 0.4681], ["Si", 0.1667, 0.6667, 0.4274], ["Si", 0.3333, 0.0, 0.4274], ["Si", 0.1667, 0.1667, 0.4274], ["Si", 0.3333, 0.5, 0.4274], ["Si", 0.5, 0.8333, 0.4274], ["Si", 0.5, 0.3333, 0.4274], ["Si", 0.6667, 0.6667, 0.4274], ["Si", 0.8333, 0.0, 0.4274], ["Si", 0.6667, 0.1667, 0.4274], ["Si", 0.8333, 0.5, 0.4274], ["Si", 0.0, 0.8333, 0.4274], ["Si", 0.0, 0.3333, 0.4274], ["C", 1.0, 0.5, 0.414], ["C", 0.1667, 0.8333, 0.414], ["C", 0.0, 0.0, 0.414], ["C", 0.1667, 0.3333, 0.414], ["C", 0.3333, 0.6667, 0.414], ["C", 0.3333, 0.1667, 0.414], ["C", 0.5, 0.5, 0.414], ["C", 0.6667, 0.8333, 0.414], ["C", 0.5, 1.0, 0.414], ["C", 0.6667, 0.3333, 0.414], ["C", 0.8333, 0.6667, 0.414], ["C", 0.8333, 0.1667, 0.414], ["Si", 1.0, 0.5, 0.3732], ["Si", 0.1667, 0.8333, 0.3732], ["Si", 0.0, 0.0, 0.3732], ["Si", 0.1667, 0.3333, 0.3732], ["Si", 0.3333, 0.6667, 0.3732], ["Si", 0.3333, 0.1667, 0.3732], ["Si", 0.5, 0.5, 0.3732], ["Si", 0.6667, 0.8333, 0.3732], ["Si", 0.5, 1.0, 0.3732], ["Si", 0.6667, 0.3333, 0.3732], ["Si", 0.8333, 0.6667, 0.3732], ["Si", 0.8333, 0.1667, 0.3732], ["C", 0.1667, 0.6667, 0.3596], ["C", 0.3333, 0.0, 0.3596], ["C", 0.1667, 0.1667, 0.3596], ["C", 0.3333, 0.5, 0.3596], ["C", 0.5, 0.8333, 0.3596], ["C", 0.5, 0.3333, 0.3596], ["C", 0.6667, 0.6667, 0.3596], ["C", 0.8333, 0.0, 0.3596], ["C", 0.6667, 0.1667, 0.3596], ["C", 0.8333, 0.5, 0.3596], ["C", 0.0, 0.8333, 0.3596], ["C", 0.0, 0.3333, 0.3596], ["H", 0.1667, 0.6667, 0.3366], ["H", 0.3333, 0.0, 0.3366], ["H", 0.1667, 0.1667, 0.3366], ["H", 0.3333, 0.5, 0.3366], ["H", 0.5, 0.8333, 0.3366], ["H", 0.5, 0.3333, 0.3366], ["H", 0.6667, 0.6667, 0.3366], ["H", 0.8333, 0.0, 0.3366], ["H", 0.6667, 0.1667, 0.3366], ["H", 0.8333, 0.5, 0.3366], ["H", 0.0, 0.8333, 0.3366], ["H", 0.0, 0.3333, 0.3366], ["Si", 0.0006, 0.5012, 0.0004], ["Si", 0.1618, 0.8293, 0.9989], ["Si", 0.0009, 0.9981, 0.9978], ["Si", 0.1628, 0.3315, 0.0016], ["Si", 0.3325, 0.6668, 0.0004], ["Si", 0.3314, 0.1656, 0.9994], ["Si", 0.4925, 0.4943, 0.0019], ["Si", 0.6644, 0.8285, 0.9998], ["Si", 0.4991, 0.997, 0.0019], ["Si", 0.6669, 0.3358, 0.9995], ["Si", 0.8312, 0.665, 0.0008], ["Si", 0.8336, 0.1695, 0.9984], ["C", 0.166, 0.6669, 0.0134], ["C", 0.3299, 0.9981, 0.0126], ["C", 0.1655, 0.1651, 0.0131], ["C", 0.3294, 0.4986, 0.0142], ["C", 0.5007, 0.8315, 0.0144], ["C", 0.4974, 0.3304, 0.0136], ["C", 0.6633, 0.6624, 0.0136], ["C", 0.8328, 0.9993, 0.0112], ["C", 0.6666, 0.1674, 0.0131], ["C", 0.8338, 0.5003, 0.0136], ["C", 0.9974, 0.8318, 0.0132], ["C", 0.9981, 0.3336, 0.0138], ["Si", 0.1664, 0.6669, 0.0541], ["Si", 0.3321, 0.9996, 0.0539], ["Si", 0.1665, 0.166, 0.054], ["Si", 0.3324, 0.4998, 0.0546], ["Si", 0.5005, 0.8329, 0.0545], ["Si", 0.4992, 0.3321, 0.0542], ["Si", 0.6662, 0.666, 0.0544], ["Si", 0.8333, 1.0, 0.0532], ["Si", 0.6672, 0.1671, 0.0539], ["Si", 0.8336, 0.5, 0.0542], ["Si", 0.9996, 0.8331, 0.0539], ["Si", 0.9994, 0.3334, 0.0543], ["C", 0.1667, 0.5, 0.0677], ["C", 0.3333, 0.8333, 0.0677], ["C", 0.1667, 1.0, 0.0677], ["C", 0.3333, 0.3333, 0.0677], ["C", 0.5, 0.6667, 0.0677], ["C", 0.5, 0.1667, 0.0677], ["C", 0.6667, 0.5, 0.0677], ["C", 0.8333, 0.8333, 0.0677], ["C", 0.6667, 1.0, 0.0677], ["C", 0.8333, 0.3333, 0.0677], ["C", 0.0, 0.6667, 0.0677], ["C", 0.0, 0.1667, 0.0677], ["Si", 0.1667, 0.5, 0.1084], ["Si", 0.3333, 0.8333, 0.1084], ["Si", 0.1667, 1.0, 0.1084], ["Si", 0.3333, 0.3333, 0.1084], ["Si", 0.5, 0.6667, 0.1084], ["Si", 0.5, 0.1667, 0.1084], ["Si", 0.6667, 0.5, 0.1084], ["Si", 0.8333, 0.8333, 0.1084], ["Si", 0.6667, 1.0, 0.1084], ["Si", 0.8333, 0.3333, 0.1084], ["Si", 0.0, 0.6667, 0.1084], ["Si", 0.0, 0.1667, 0.1084], ["C", 0.1667, 0.6667, 0.122], ["C", 0.3333, 0.0, 0.122], ["C", 0.1667, 0.1667, 0.122], ["C", 0.3333, 0.5, 0.122], ["C", 0.5, 0.8333, 0.122], ["C", 0.5, 0.3333, 0.122], ["C", 0.6667, 0.6667, 0.122], ["C", 0.8333, 0.0, 0.122], ["C", 0.6667, 0.1667, 0.122], ["C", 0.8333, 0.5, 0.122], ["C", 0.0, 0.8333, 0.122], ["C", 0.0, 0.3333, 0.122], ["Si", 0.1667, 0.6667, 0.1627], ["Si", 0.3333, 0.0, 0.1627], ["Si", 0.1667, 0.1667, 0.1627], ["Si", 0.3333, 0.5, 0.1627], ["Si", 0.5, 0.8333, 0.1627], ["Si", 0.5, 0.3333, 0.1627], ["Si", 0.6667, 0.6667, 0.1627], ["Si", 0.8333, 0.0, 0.1627], ["Si", 0.6667, 0.1667, 0.1627], ["Si", 0.8333, 0.5, 0.1627], ["Si", 0.0, 0.8333, 0.1627], ["Si", 0.0, 0.3333, 0.1627], ["C", 1.0, 0.5, 0.1761], ["C", 0.1667, 0.8333, 0.1761], ["C", 0.0, 0.0, 0.1761], ["C", 0.1667, 0.3333, 0.1761], ["C", 0.3333, 0.6667, 0.1761], ["C", 0.3333, 0.1667, 0.1761], ["C", 0.5, 0.5, 0.1761], ["C", 0.6667, 0.8333, 0.1761], ["C", 0.5, 1.0, 0.1761], ["C", 0.6667, 0.3333, 0.1761], ["C", 0.8333, 0.6667, 0.1761], ["C", 0.8333, 0.1667, 0.1761], ["Si", 1.0, 0.5, 0.2169], ["Si", 0.1667, 0.8333, 0.2169], ["Si", 0.0, 0.0, 0.2169], ["Si", 0.1667, 0.3333, 0.2169], ["Si", 0.3333, 0.6667, 0.2169], ["Si", 0.3333, 0.1667, 0.2169], ["Si", 0.5, 0.5, 0.2169], ["Si", 0.6667, 0.8333, 0.2169], ["Si", 0.5, 1.0, 0.2169], ["Si", 0.6667, 0.3333, 0.2169], ["Si", 0.8333, 0.6667, 0.2169], ["Si", 0.8333, 0.1667, 0.2169], ["C", 0.1667, 0.6667, 0.2304], ["C", 0.3333, 0.0, 0.2304], ["C", 0.1667, 0.1667, 0.2304], ["C", 0.3333, 0.5, 0.2304], ["C", 0.5, 0.8333, 0.2304], ["C", 0.5, 0.3333, 0.2304], ["C", 0.6667, 0.6667, 0.2304], ["C", 0.8333, 0.0, 0.2304], ["C", 0.6667, 0.1667, 0.2304], ["C", 0.8333, 0.5, 0.2304], ["C", 0.0, 0.8333, 0.2304], ["C", 0.0, 0.3333, 0.2304], ["H", 0.1667, 0.6667, 0.2535], ["H", 0.3333, 0.0, 0.2535], ["H", 0.1667, 0.1667, 0.2535], ["H", 0.3333, 0.5, 0.2535], ["H", 0.5, 0.8333, 0.2535], ["H", 0.5, 0.3333, 0.2535], ["H", 0.6667, 0.6667, 0.2535], ["H", 0.8333, 0.0, 0.2535], ["H", 0.6667, 0.1667, 0.2535], ["H", 0.8333, 0.5, 0.2535], ["H", 0.0, 0.8333, 0.2535], ["H", 0.0, 0.3333, 0.2535], ["O", 0.9229, 0.2111, 0.9023], ["O", 0.6377, 0.0635, 0.8616], ["O", 0.276, 0.2482, 0.8093], ["O", 0.2159, 0.4393, 0.9155], ["O", 0.8357, 0.498, 0.7819], ["Hf", 0.7579, 0.0503, 0.8294], ["O", 0.3479, 0.3402, 0.6738], ["O", 0.006, 0.4795, 0.6249], ["O", 0.7626, 0.1803, 0.6803], ["O", 0.9233, 0.446, 0.9117], ["O", 0.5923, 0.5935, 0.6818], ["O", 0.6864, 0.8559, 0.6263], ["Hf", 0.1998, 0.916, 0.7593], ["Hf", 0.9819, 0.6231, 0.7008], ["O", 0.2507, 0.4225, 0.8577], ["Dy", 0.3864, 0.4653, 0.7151], ["Hf", 0.7863, 0.2667, 0.8815], ["O", 0.5143, 0.487, 0.6261], ["O", 0.4812, 0.4315, 0.9127], ["O", 0.4764, 0.9046, 0.6774], ["Hf", 0.1858, 0.1849, 0.6522], ["O", 0.4988, 0.9879, 0.9669], ["O", 0.3056, 0.5801, 0.6868], ["Hf", 0.4919, 0.8273, 0.9397], ["O", 0.9386, 0.4581, 0.73], ["Hf", 0.5599, 0.4095, 0.6621], ["Hf", 0.5732, 0.0878, 0.7769], ["O", 0.6181, 0.2793, 0.897], ["O", 0.0167, 0.4733, 0.6777], ["Hf", 0.634, 0.6154, 0.9388], ["O", 0.1959, 0.7765, 0.6873], ["O", 0.7825, 0.4279, 0.8542], ["O", 0.6499, 0.8018, 0.9642], ["O", 0.2814, 0.1077, 0.7337], ["O", 0.4749, 0.4814, 0.9662], ["Hf", 0.6236, 0.4525, 0.8762], ["O", 0.5364, 0.5809, 0.861], ["O", 0.6233, 0.2535, 0.7501], ["O", 0.0427, 0.4624, 0.8011], ["O", 0.8097, 0.1654, 0.6257], ["O", 0.0051, 0.0255, 0.624], ["O", 0.1786, 0.837, 0.6248], ["Hf", 0.4253, 0.9355, 0.8822], ["Dy", 0.9675, 0.2891, 0.7097], ["O", 0.8503, 0.6958, 0.6263], ["O", 0.5852, 0.4858, 0.8038], ["Dy", 0.5294, 0.1653, 0.9372], ["O", 0.4967, 0.9951, 0.6265], ["O", 0.1977, 0.7651, 0.789], ["O", 0.0337, 0.7981, 0.9114], ["O", 0.666, 0.3368, 0.6266], ["O", 0.1462, 0.8215, 0.9635], ["O", 0.3337, 0.0152, 0.9108], ["Hf", 0.9114, 0.8589, 0.6535], ["O", 0.0902, 0.9994, 0.774], ["Hf", 0.9416, 0.6207, 0.9335], ["Hf", 0.639, 0.4574, 0.7643], ["Hf", 0.3133, 0.9447, 0.6568], ["O", 0.3723, 0.055, 0.786], ["Hf", 0.4129, 0.4617, 0.8248], ["O", 0.0198, 0.9971, 0.9632], ["O", 0.2359, 0.622, 0.7416], ["O", 0.8202, 0.6583, 0.9646], ["O", 0.0499, 0.7357, 0.7394], ["O", 0.3722, 0.6016, 0.8045], ["O", 0.6021, 0.2254, 0.8113], ["O", 0.341, 0.7509, 0.9079], ["O", 0.0031, 0.5053, 0.9644], ["Hf", 0.8393, 0.3738, 0.8138], ["Hf", 0.0581, 0.5721, 0.7655], ["O", 0.5521, 0.7058, 0.9138], ["Hf", 0.2993, 0.3277, 0.9355], ["Hf", 0.8314, 0.349, 0.6517], ["Hf", 0.3659, 0.7628, 0.7123], ["O", 0.8957, 0.2598, 0.8456], ["O", 0.128, 0.9859, 0.6676], ["Hf", 0.0039, 0.343, 0.9371], ["O", 0.1568, 0.3299, 0.9659], ["O", 0.7737, 0.4669, 0.6758], ["Hf", 0.1511, 0.9733, 0.9332], ["O", 0.7592, 0.5829, 0.911], ["O", 0.8506, 0.1948, 0.9635], ["O", 0.4508, 0.3079, 0.854], ["O", 0.3307, 0.1679, 0.9624], ["O", 0.8962, 0.7488, 0.6901], ["O", 0.3819, 0.7465, 0.8565], ["O", 0.1366, 0.2909, 0.7372], ["Hf", 0.3547, 0.7648, 0.8144], ["O", 0.4331, 0.9612, 0.7387], ["O", 0.5809, 0.0105, 0.9145], ["Hf", 0.398, 0.1537, 0.8248], ["Hf", 0.4738, 0.1685, 0.7165], ["O", 0.3159, 0.6478, 0.6255], ["Hf", 0.6631, 0.9913, 0.6549], ["Hf", 0.3725, 0.5908, 0.8849], ["O", 0.075, 0.2712, 0.672], ["Hf", 0.1861, 0.4896, 0.6526], ["O", 0.3414, 0.9735, 0.8457], ["O", 0.1692, 0.1561, 0.9115], ["O", 0.7866, 0.9196, 0.6788], ["O", 0.3241, 0.1568, 0.6248], ["O", 0.7882, 0.1715, 0.7923], ["O", 0.4513, 0.1486, 0.674], ["Dy", 0.0676, 0.2053, 0.8694], ["O", 0.5306, 0.7331, 0.7234], ["O", 0.5377, 0.3713, 0.7112], ["O", 0.1839, 0.3378, 0.623], ["O", 0.6663, 0.346, 0.9648], ["Hf", 0.2185, 0.212, 0.7647], ["O", 0.4157, 0.3817, 0.7583], ["O", 0.9082, 0.0211, 0.8441], ["Hf", 0.7104, 0.7413, 0.7085], ["O", 0.3415, 0.6752, 0.9657], ["O", 0.5545, 0.9198, 0.8042], ["O", 0.7211, 0.6354, 0.7422]]}, "definitions": "The barrier for holes is the channel's valence edge less the insulator's, and that for electrons is the insulator's conduction edge less the channel's. By our own rule, the glass's valence edge passes over one filled level for every 20 anions, which in oxides usually puts it 0.2 to 0.7 eV under the highest, and with nitrogen can put it further. Its conduction edge passes over up to as many empty levels that are spread over fewer than ten atoms.", "run_times": ["r²SCAN and HSE06 on the channel's crystal in our DFT code (8 atoms): 8 s on 16 vCPUs (Intel Xeon).", "melt, quench and vibrations of the glass with PET-MAD, 6 runs (103 atoms): 875 to 1,876 s each on 4 vCPUs (AMD EPYC, Intel Xeon).", "r²SCAN relaxation of the glass in our DFT code, 6 runs (103 atoms): 170 to 494 s each on 16 vCPUs (AMD EPYC, Intel Xeon).", "levels of the glass in our DFT code, once with HSE06 and twice with dielectric-dependent PBE0, 6 runs (103 atoms): 437 to 1,045 s each on 16 vCPUs (AMD EPYC, Intel Xeon).", "melt and quench of the insulator on the channel with PET-MAD, 10 runs (283 atoms): 906 to 2,776 s each on 16 vCPUs (AMD EPYC, Intel Xeon).", "r²SCAN relaxation of the stack in our DFT code, 10 runs (379 atoms): 238 to 1,894 s each on 16 vCPUs (AMD EPYC, Intel Xeon)."]}